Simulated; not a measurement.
{"formula": "Nb4InC2P", "space_group": "P-6m2", "property": "relaxed structure and formation energy", "method": {"name": "r²SCAN", "program": "dft", "known_error": "On alloys and other crystals with few anions or none in our tests, it missed measured formation enthalpies by 0.05 eV per atom and volumes by 1.5% on average. Its competing phases and elements may have used any of our builds. Put on one zero, their energies agreed within 0.13 meV per atom in nine of ten, but about one magnetic run in fifty ended in another state."}, "notes": ["A learned potential took the relaxation's first steps, and DFT finished it. No distortion of lower symmetry was looked for, except any that an order of spins or orbitals brings, so the crystal may be unstable against one.", "The hull is built from a list of measured and predicted phases of these elements, in the same method. Most of those were relaxed by a learned potential and then loosely by DFT, which in a few left the potential's cell as it was.", "In our tests the cohesive energies of 22 transition metals missed by 0.4 eV per atom on average, and a compound carries its elements' errors in proportion.", "The states at the Fermi level are averaged over about 0.1 eV.", "A label such as Nb1 counts that element's sites, in the structure's order.", "Our list of phases has no other structure of this formula, so none was compared."], "structure": {"cell": {"a": 3.248, "c": 12.953}, "sites": [["Nb", "2g", 0, 0, 0.3664], ["Nb", "2h", "1/3", "2/3", 0.1856], ["In", "1a", 0, 0, 0], ["C", "2i", "2/3", "1/3", 0.2711], ["P", "1d", "1/3", "2/3", 0.5]], "relaxed_in": "r²SCAN", "before_relaxation": {"source": "a calculated one from the Open Quantum Materials Database", "space_group": "P-6m2", "cell": {"a": 3.256, "c": 13.054}, "sites": [["Nb", "2g", 0, 0, 0.3662], ["Nb", "2h", "1/3", "2/3", 0.1853], ["In", "1a", 0, 0, 0], ["C", "2i", "2/3", "1/3", 0.2708], ["P", "1d", "1/3", "2/3", 0.5]]}}, "values": {"formation_energy_eV_per_atom": -0.715, "energy_above_hull_meV_per_atom": 8, "cohesive_energy_eV_per_atom": 6.56, "band_gap_eV": 0.0, "states_at_fermi_level_per_eV_per_atom": 0.46, "unenhanced_sommerfeld_coefficient_mJ_per_K2_per_mol_of_atoms": 1.08, "density_g_per_cm3": 7.6, "volume_Å3_per_atom": 14.8, "magnetic_order": "none", "dimensions_of_bonding": 3, "is_polar": false, "nearest_neighbours_Å": {"Nb–C": 2.18, "Nb–P": 2.55, "Nb–In": 3.05}, "neighbours": {"Nb1": "3 C at 2.24 Å, 3 P at 2.55 Å and 10 Nb (3 at 3.00, 6 at 3.25 and 1 at 3.46 Å) [NbC₃P₃ octahedron, angles 79 to 94°]", "Nb2": "3 C at 2.18 Å, 9 Nb (3 at 3.00 and 6 at 3.25 Å) and 3 In at 3.05 Å", "In": "6 Nb at 3.05 Å and 6 In at 3.25 Å [anticuboctahedron]", "C": "6 Nb (3 at 2.18 and 3 at 2.24 Å)", "P": "6 Nb at 2.55 Å"}, "lowest_mixture_of_other_formulas": [{"formula": "Nb3InC2", "space_group": "P6_3/mmc", "share_of_atoms": 0.375, "formation_energy_eV_per_atom": -0.591, "structure_is_by_analogy": true}, {"formula": "Nb3CP2", "space_group": "P6_3/mmc", "share_of_atoms": 0.375, "formation_energy_eV_per_atom": -0.986, "structure_is_from": "our own calculations"}, {"formula": "Nb2InC", "space_group": "P6_3/mmc", "share_of_atoms": 0.25, "formation_energy_eV_per_atom": -0.525, "structure_is_from": "the Materials Project"}], "energy_above_that_mixture_meV_per_atom": 8}, "notes_on_the_results": {"notes": ["Through its 3 C and 3 P, Nb1 shares a face with 1 Nb, edges with 9 Nb, and corners with 9 Nb (Nb–C/P–Nb 137 to 177°). Through its 3 C, Nb2 shares edges with 3 Nb, and corners with 9 Nb (Nb–C–Nb 96 to 177°). That count leaves out In.", "The formation energy is relative to bcc Nb, tetragonal In, graphite and black P (measured enthalpies usually start from red P or else from white P, which lies higher).", "No lower state came from starting with parallel spins."]}, "run_times": {"relaxation_and_ground_state": ["The learned potential PET-MAD, first guess at the structure, which DFT may not use (8 atoms): 18 s on 4 vCPUs (AMD EPYC).", "r²SCAN single point, 5 runs (8 atoms): from 6 s (363 k-points, light settings) to 17 s (900 k-points) on 4 vCPUs (AMD EPYC), summing to 57 s.", "r²SCAN relaxation (8 atoms, 432 k-points, 5 steps): 16 s on 4 vCPUs (AMD EPYC).", "r²SCAN relaxation (8 atoms, 900 k-points, 4 steps): 9 s on 16 vCPUs (AMD EPYC).", "r²SCAN single point with band energies (8 atoms, 432 k-points, bands at 150 k-points): 18 s on 4 vCPUs (AMD EPYC).", "Together these used 9.7 vCPU-minutes."]}}